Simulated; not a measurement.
{"formula": "LaAgAl", "space_group": "P-62m", "property": "optical response and colour of a metal", "method": {"name": "r²SCAN", "program": "dft", "known_error": "In our tests on 21 metals, its reflectance near 633 nm missed the measured one by 4 percentage points in the median, but by 19 to 28 in copper, TiN and AuAl₂, and in an earlier test by 38 in VN."}, "notes": ["The spectrum is that of independent particles, without local fields or spin–orbit coupling. The free electrons' damping isn't calculated, but taken as 0.1 eV. The transitions between bands are smeared by 0.1 eV, and their lifetimes, which would smooth peaks and dips, are left out.", "A reflectance is a flat surface's at normal incidence, and the colour is that of its mirror reflection in daylight. They and ε are means over polarisations. The film is free-standing and has that mean ε, and the sunlight is AM1.5G. The sphere is far smaller than the wavelength, and a value for a range is a mean over photon energy.", "r²SCAN puts the filled d bands of Ag too high, so any transitions from them begin too low, in a true metal by some tenths of an eV. r²SCAN misplaces the f levels of La, so the transitions from or to them are unreliable.", "The lowest plasmon is taken as the first energy at which ε₁ rises through zero with an ε₂ under 2, or under 5 if that zero is sharp. The strongest peak of energy loss can lie far higher. Over 8 eV ε₁ often grazes zero, so the plasmon can be many eV wide, and another zero could have counted. Its energy hasn't been tested against measurement."], "caution": "The crystal's structure or ground state is in some doubt; see the notes after the results.", "values": {"unscreened_plasma_energy_of_free_electrons_eV": 2.45, "least_unscreened_plasma_energy_over_polarisations_eV": 2.03, "polarisation_of_plasmon_and_onset": "along c", "lowest_plasmon_eV": 12.52, "interband_onset_eV": null, "reflectance_percent": {"450 nm": 56, "550 nm": 58, "633 nm": 58, "650 nm": 59}, "permittivity_at_633_nm": {"ε1": -2.7, "ε2": 22}, "interband_ε2": {"0.5 eV": 57, "0.75 eV": 43, "1 eV": 43, "1.25 eV": 33, "1.5 eV": 28, "2 eV": 22, "3 eV": 11, "5 eV": 6.7}, "plasmonic_quality_−ε1/ε2_at_633_nm": 0.12, "colour_CIELAB": {"L*": 81, "a*": -1, "b*": 3, "C*": 3}, "sunlight_absorbed_by_an_opaque_piece_percent": 40, "daylight_through_a_10_nm_film_percent": 22, "width_of_hyperbolic_range_eV": 0.0, "absorption_of_a_small_sphere_in_water_um2_per_um3": {"400 to 700 nm": 17, "700 to 1350 nm": 4.7}, "mean_interband_ε2_from_800_to_2500_nm": 39}, "structure": {"cell": {"a": 7.507, "c": 4.389}, "sites": [["La", "3f", 0.4212, 0, 0], ["Ag", "1a", 0, 0, 0], ["Ag", "2d", "1/3", "2/3", 0.5], ["Al", "3g", 0.7752, 0, 0.5]], "relaxed_in": "r²SCAN", "starting_structure": "a calculated one from the Alexandria database"}, "ground_state": {"method": "r²SCAN", "program": "dft", "energy_above_hull_meV_per_atom": 44, "magnetic_order": "none"}, "notes_on_the_results": {"notes": ["The free electrons' plasma energy is 2.45 eV (2.0 across c and 3.1 along c). The plasmon is given for light polarised along c, where the crystal conducts best. That polarisation's ε₁ first rises through zero at 1.28 eV, but with an ε₂ of 23 that is too damped to count as a plasmon. The lowest zero that is sharp, or has little loss, is the plasmon at 12.52 eV.", "For light polarised along c, the ε₂ of the transitions between bands is already over 1 at 0.3 eV, the lowest energy that is looked at, so no onset is given. A clear window, in which it stays under 1 just above the plasmon, is looked for only where the plasmon lies under 5 eV.", "At 633 nm, depending on the polarisation, it reflects 57% across c and 61% along c, a contrast of 4 points.", "The absorption of a small sphere of it in water has no strong, clear peak between 0.5 and 5 eV, but rises to 79 μm² per μm³ by 5 eV. The sphere's plasmon needs ε₁ near −3.5 and a small ε₂.", "From 0.47 eV to 1.19 eV, ε₁ is negative for one polarisation and positive for another, and that is the widest of several such stretches. But to count as hyperbolic it has to be larger in size than ε₂ in both, and no such range is 0.05 eV wide. Within that stretch it comes nearest at 0.68 eV, where ε is 16 + 49i across c and −12 + 37i along c.", "The remaining notes are on the crystal's structure and ground state.", "The crystal lies 44 meV per atom above another structure of this formula, one built by analogy with a form of LaAuAl, in space group Imm2."]}, "run_times": {"this_property": ["r²SCAN single point with independent-particle optics (9 atoms, 360 k-points, 147 bands, k·p interpolation between the k-points): 2.5 min on 4 vCPUs (Intel Xeon)."]}}